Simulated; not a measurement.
{"formula": "ZrTaVO6", "space_group": "P4_2nm", "property": "a calculation that gave no result", "of": {"calculation": "a slab", "settings": {"faces": 3, "most_electrons": 3000, "hybrid_electrons": 1650, "states": true, "thickness": 12, "hybrid": true}}, "method": {"name": "a slab, for the crystal as relaxed in r²SCAN+U (U = 1 eV on V)", "program": "dft"}, "notes": ["The remaining notes are on the crystal's structure and ground state.", "In our tests on oxides, the gap in r²SCAN with a U missed measured ones by 0.5 eV on average, and was about as often too wide as too narrow.", "r²SCAN+U can choose the wrong magnetic order, or give one to a crystal that really has none."], "caution": "Some of these results are doubtful; see the notes after them.", "structure": {"cell": {"a": 4.743, "c": 9.355}, "sites": [["Zr", "2a", 0, 0, 0], ["Ta", "2a", 0, 0, 0.3367], ["V", "2a", 0, 0, 0.67], ["O", "4c", 0.1898, 0.1898, 0.4998], ["O", "4c", 0.1983, 0.1983, 0.1783], ["O", "4c", 0.2034, 0.2034, 0.8324]], "relaxed_in": "r²SCAN+U (U = 1 eV on V)", "starting_structure": "a calculated one from the Alexandria database"}, "ground_state": {"method": "r²SCAN+U", "program": "dft", "energy_above_hull_meV_per_atom": 35, "magnetic_order": "antiferromagnetic", "kind_of_order_is_decided_in_this_method": false}, "notes_on_the_results": {"notes": ["Those differ slightly, which adds to the error of any difference between the runs, and can by itself fail a check.", "It was stopped before it finished.", "The remaining notes are on the crystal's structure and ground state.", "The magnetic order is undecided, since the lowest states are too close to rank with confidence.", "The gap depends on the order: in r²SCAN+U and on the same k-points, another state, with a net moment of 2.0 μB per formula unit, has a gap that is 0.09 eV narrower."]}, "run_times": {"this_calculation": ["The learned potential PET-OMat, first guess at the structure, which DFT may not use (36 atoms): 10 s on 4 vCPUs (AMD EPYC).", "The learned potential PET-OMat, screening and relaxations of candidate slabs, 5 runs: from 15 s (at most 96 atoms) to 7.4 min (at most 200 atoms, 9 faces) on 16 vCPUs, summing to 13 min.", "r²SCAN+U relaxation in a fixed cell, 7 runs (spin-polarised): from 66 s (36 atoms, 45 k-points, 7 steps) to 22 min (144 atoms, 4 k-points, cell with vacuum, 14 steps) on 16 vCPUs, summing to 51 min.", "r²SCAN+U relaxation in a fixed cell (216 atoms, 6 k-points, spin-polarised, cell with vacuum, 7 steps): 27 min on 32 vCPUs (Intel Xeon).", "HSE06 single point with band energies (36 atoms, 45 k-points, bands at 1 k-point, spin-polarised): 5.8 min on 32 vCPUs (Intel Xeon).", "r²SCAN+U single point, 13 runs (spin-polarised): from 18 s (36 atoms, 45 k-points) to 23 min (216 atoms, 9 k-points, cell with vacuum) on 16 vCPUs, summing to 76 min.", "r²SCAN+U single point, 2 runs (180 atoms, 36 k-points, spin-polarised, cell with vacuum): 66 to 98 min each on 32 vCPUs (Intel Xeon).", "r²SCAN+U single point with band energies, 3 runs (spin-polarised): from 45 s (36 atoms, 45 k-points, bands at 1 k-point) to 14 min (216 atoms, 9 k-points, bands at 14 k-points, cell with vacuum) on 16 vCPUs, summing to 23 min.", "r²SCAN+U single point, with its SCF unconverged (180 atoms, 6 k-points, spin-polarised, cell with vacuum): 2.1 h on 32 vCPUs (Intel Xeon).", "HSE06 single point, unfinished (72 atoms, 8 k-points, spin-polarised, cell with vacuum): 20 h on 16 vCPUs (Intel Xeon).", "HSE06 single point, with its SCF unconverged (144 atoms, 4 k-points, spin-polarised, cell with vacuum): 1.8 h on 32 vCPUs (Intel Xeon).", "r²SCAN+U single point, out of memory (180 atoms, 6 k-points, spin-polarised, cell with vacuum): 18 s on 32 vCPUs (AMD EPYC).", "HSE06 single point (144 atoms, 4 k-points, spin-polarised, cell with vacuum): 4.6 h on 32 vCPUs (AMD EPYC).", "r²SCAN+U single point (180 atoms, 6 k-points, spin-polarised, cell with vacuum): 67 min on 32 vCPUs (Intel Xeon).", "Together these used 777 vCPU-hours."]}}